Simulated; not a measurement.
{"formula": "Mg2Si", "space_group": "Fm-3m", "property": "the optical frequencies, with the atoms that move in each", "method": {"name": "lattice dynamics at Γ, starting from the crystal as relaxed in r²SCANh", "program": "our DFT code", "run_in": "r²SCANh", "as_run": ["Our DFT code calculated the vibrations at Γ by perturbation theory in r²SCANh, for the relaxed crystal."], "in_general": "The harmonic frequencies at the zone centre of the primitive cell are calculated in the ground state's own method and magnetic order, for a metal or an insulator. They leave out the longitudinal shift, anharmonicity and the rest of the zone, so they can't show that a crystal is stable. Against 15 or more crystals' measurements, r²SCAN's and HSE06's highest frequency was typically 2 or 3% off, more if soft. Our DFT code gives the force constants, or VASP the forces on displaced atoms, from which our own scripts take them. The scripts impose the crystal's symmetry and the acoustic sum rule, and find the modes."}, "notes": ["Our DFT code calculated the vibrations at Γ by perturbation theory in r²SCANh, for the relaxed crystal."], "structure": {"cell": {"a": 6.33}, "sites": [["Mg", "8c", 0.25, 0.25, 0.25], ["Si", "4a", 0, 0, 0]], "relaxed_in": "r²SCANh", "starting_structure": "a measured one from the Crystallography Open Database"}, "values": {"lowest_optical_vibration_at_Γ_in_cm⁻¹": 267, "highest_vibration_at_Γ_without_the_longitudinal_shift_in_cm⁻¹": 286}, "notes_on_the_results": {"notes": ["Optical vibrations at Γ in cm⁻¹, each with the element that has the largest share of its kinetic energy: 267 (×3, 100% Mg), 286 (×3, 63% Si). In a polar crystal these are the transverse frequencies.", "Each element's frequency in cm⁻¹, if one of its atoms moved in every primitive cell, all in step, with the other atoms held, as a root mean square over sites and directions: Mg 225 and Si 228. The root mean square of all the frequencies at Γ, with the three acoustic ones as zero, is 226 cm⁻¹."]}, "run_times": {"this_calculation": ["Our DFT code, r²SCANh DFPT Γ-point phonons with their ground state (3 atoms, 6×6×6 k-mesh): 23 s on 16 vCPUs (Intel Xeon)."]}}